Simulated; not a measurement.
{"formula": "Y2PdSn6", "space_group": "Cmmm", "property": "plasma frequency and Fermi velocity", "method": {"name": "r²SCAN", "program": "The DFT code and BoltzTraP2 26.3.1", "known_error": "In our tests on 28 metals, its plasma frequencies missed the measured ones by 13% in the median and were mostly too high, most of all in the magnets Fe and FeSn, at 1.7 and 2.6 times the measured."}, "notes": ["BoltzTraP2 interpolated the bands from 417 irreducible k-points. The sums over the Fermi surface are at 300 K, without spin–orbit coupling. The plasma frequency is Drude's, unscreened. All electrons are taken to have one mean free path λ, which isn't calculated. Correlations that make electrons heavier are left out."], "values": {"plasma_frequency_eV": 4.44, "rms_fermi_velocity_1e5_m_per_s": 7.81, "resistivity_times_mean_free_path_1e-16_ohm_m2": 20.5, "lowest_plasma_frequency_eV": 2.92, "highest_plasma_frequency_eV": 5.38, "resistivity_times_mean_free_path_along_best_axis_1e-16_ohm_m2": 14.4, "resistivity_times_mean_free_path_along_worst_axis_1e-16_ohm_m2": 40.5}, "structure": {"cell": {"a": 4.376, "b": 23.092, "c": 4.454}, "sites": [["Y", "4i", 0, 0.1779, 0], ["Pd", "2c", 0.5, 0, 0.5], ["Sn", "4i", 0, 0.4283, 0], ["Sn", "4j", 0, 0.0736, 0.5], ["Sn", "4j", 0, 0.2932, 0.5]], "relaxed_in": "r²SCAN", "starting_structure": "a calculated one from the Open Quantum Materials Database"}, "ground_state": {"method": "r²SCAN", "program": "dft", "energy_above_hull_meV_per_atom": 0, "magnetic_order": "none"}, "notes_on_the_results": {"notes": ["The plasma frequency is 5.38 eV along a, 4.67 along c and 2.92 along b, with a root mean square of 4.44. On their own k-mesh, these sums have 0.31 states per eV and atom at the Fermi level.", "The resistivity times λ is 14.4 × 10⁻¹⁶ Ω m² along a, 19.2 along c and 40.5 along b, with a harmonic mean of 20.5."]}, "run_times": {"this_property": ["r²SCAN single point with band energies, 5 runs (9 atoms, 243 k-points): from 9 s (bands at 85 k-points) to 16 s (bands at 320 k-points) on 16 vCPUs (AMD EPYC), summing to 67 s.", "BoltzTraP2, band interpolation and Boltzmann transport, 3 runs (9 atoms, 5 bands): from 5 s (85 irreducible k-points) to 9 s (417 irreducible k-points) on 4 vCPUs, summing to 19 s.", "Together these used 19 vCPU-minutes."]}}